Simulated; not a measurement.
{"formula": "WFe4Ru", "space_group": "F-43m", "property": "orbital make-up of the electronic states", "method": {"name": "r²SCAN, with Löwdin's projections of the states", "program": "our DFT code", "known_error": "In our tests on 61 crystals, our DFT code and VASP agreed within 0.05 eV on a centre and 1 point on a share nine times in ten, but another choice of orbitals often changes a share by 10 to 60% of itself, and typically moves a centre by 0.1 eV, or by 0.3 for an early metal's d and 0.7 for a metal's p."}, "notes": ["Our DFT code projects the states on free atoms' orbitals, made orthogonal by Löwdin's method, and our own script averages over energy, so counts and shares are approximate.", "A shell's centre is the mean energy of the middle 80% of its filled states, over all its element's atoms, and its marks are the means around their 10% and 90% points. Its count includes its share of the bonds, so a formally empty shell has one too.", "Energies are from the Fermi level, and states are counted down to −12 eV, or −17 for W 5d. A shell may have gaps between its marks, so its centre is a mean and needn't be a level. Weight in a distant band can pull a mark far out, and the centre too.", "Densities of states are of both spins, and are converged to about 5%, except beside narrow peaks and in dips. Those at the Fermi level are averaged over about 0.1 eV, so beside a steep edge they take in its tail.", "The rest of the states lies in shells that aren't named, such as most elements' outer s, or in no orbital, as between the atoms. Most metals' empty p shells aren't projected on, so their neighbours' counts and shares take in part of that weight.", "These states are calculated without spin–orbit coupling, which would split W 5d.", "The remaining notes are on the crystal's structure and ground state.", "r²SCAN puts the magnetic metals Cr, Fe and Co too low in energy beside many of their compounds, so one that has been made can seem unstable, most of all where that element is among its competing phases.", "The magnetic orders were compared without spin–orbit coupling, which is strong on Ru, and can change which is lowest.", "r²SCAN can give a metal moments that are too large, or that the real one lacks, and can choose the wrong order."], "structure": {"cell": {"a": 6.696}, "sites": [["W", "4a", 0, 0, 0], ["Fe", "16e", 0.625, 0.625, 0.625], ["Ru", "4c", 0.25, 0.25, 0.25]], "relaxed_in": "r²SCAN", "starting_structure": "a calculated one from the Alexandria database"}, "values": {"filled_shells": {"W 5d": {"electrons_per_atom": 5.0, "centre_eV": -2.95, "lower_mark_eV": -5.1, "upper_mark_eV": -0.7}, "Fe 3d": {"electrons_per_atom": 6.7, "centre_eV": -2.7, "lower_mark_eV": -4.9, "upper_mark_eV": -0.8}, "Ru 4d": {"electrons_per_atom": 7.4, "centre_eV": -2.66, "lower_mark_eV": -5.0, "upper_mark_eV": -0.7}}, "states_at_the_fermi_level_per_eV_per_atom": 1.03, "mean_states_per_eV_per_atom_in_ranges_from_the_fermi_level": {"−1.5 to 0 eV": 1.14, "−0.3 to 0 eV": 1.09, "0 to 0.3 eV": 0.9, "0 to 1.5 eV": 0.76}, "shares_at_the_fermi_level_percent": {"Fe 3d": 57, "Ru 4d": 20, "W 5d": 17, "the rest": 6}, "states_at_the_fermi_level_per_eV_per_atom_of_its_element": {"W 5d": 1.07, "Fe 3d": 0.88, "Ru 4d": 1.21}}, "ground_state": {"method": "r²SCAN", "program": "our DFT code", "energy_above_hull_meV_per_atom": 144, "magnetic_order": "ferrimagnetic"}, "notes_on_the_results": {"notes": ["Within 1.5 eV of the Fermi level the density of states, per eV and atom and averaged over about 0.1 eV, is highest (2.10) at the lower end of that range. Within 1.5 eV of the Fermi level it is lowest (0.48) at +1.10 eV."]}, "run_times": {"this_property": ["Our DFT code, r²SCAN single point with density of states (6 atoms, 9×9×9 k-mesh, 17×17×17 k-mesh for the density of states, spin-polarised): 68 s on 4 vCPUs (AMD EPYC)."]}}